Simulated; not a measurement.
{"formula": "Sr3Ta2O8", "space_group": "C2/c", "property": "lattice thermal conductivity", "of": {"temperature_K": 300}, "method": {"name": "the phonons' Boltzmann equation with three-phonon, four-phonon and isotope scattering, and wave-like tunnelling between branches, on forces from r²SCAN", "program": "The DFT code, phono3py 4.13 and FourPhonon 1.3, with our own scripts for the force constants", "known_error": "In our test of r²SCAN near 300 K on 44 crystals that are bonded in three dimensions, it lay typically 13% above single crystals' measured values and 50% above polycrystals', and one in ten was off by a factor of 2."}, "notes": ["The crystal is taken as perfectly ordered, and any mixing of its elements on one kind of site, as in a solid solution, would usually lower the conductivity, and greatly if their masses differ widely.", "The conductivity is a mean over directions, for the perfect lattice as it is at 0 K, whether or not that survives to this temperature.", "The force constants were fitted to the forces in 70 randomly displaced supercells, with Born charges found by perturbation theory with r²SCAN.", "The strongest bonds set the cubic forces' share, which says little of a loosely held atom.", "The carriers' medians are weighted by the heat that each mode carries, and that of the free path needn't be the product of the other two. These medians follow whichever modes still carry the heat, so more scattering can raise them.", "Branches are counted from the lowest at each wavevector.", "The phonons' mesh has 250 wavevectors, and a listed mode's share of the heat is that of all its equivalent wavevectors together. The modes nearest Γ also stand for the longer waves that the mesh misses, so their shares, and those of the lowest frequencies, depend on the mesh.", "Tunnelling between branches is in the conductivity, and is left out of the shares of the heat and of the medians.", "The grains' walls are taken to scatter every phonon. The values by axis within one grain have the bulk crystal's tunnelling.", "An element's sites are numbered in the order in which the structure lists them.", "Wavevectors q are in the reciprocal axes of the conventional cell.", "The values leave out spin–orbit coupling.", "The remaining notes are on the crystal's structure and ground state.", "In a wide-gap oxide of Ti, V, Nb, Ta, Mo or W, the gap in r²SCAN is typically 0 to 15% below the measured edge of absorption, by our tests."], "values": {"conductivity_W_per_m_K": 4.0, "conductivity_by_axis_W_per_m_K": {"a": 4.1, "b": 3.6, "c": 4.5}, "isotopically_pure_conductivity_W_per_m_K": 4.0, "conductivity_in_100_nm_grains_W_per_m_K": 2.6, "conductivity_by_axis_within_one_100_nm_grain_W_per_m_K": {"a": 2.5, "b": 2.2, "c": 3.1}, "frequency_below_which_heat_is_carried_in_100_nm_grains_cm-1": {"50%": 53, "90%": 170}, "percent_of_heat_by_the_lowest_three_branches_in_100_nm_grains": 69, "lattice_thermal_diffusivity_mm2_per_s": 1.9, "isochoric_heat_capacity_MJ_per_m3_K": 2.14, "heat_carriers": {"median_free_path_nm": 58, "median_speed_km_per_s": 2.6, "median_lifetime_ps": 17, "percent_of_heat_capacity_that_carries_half_the_heat": 0.56}, "frequency_below_which_heat_is_carried_cm-1": {"50%": 43, "90%": 115}, "percent_of_heat_by_frequency_cm-1": {"0 to 25": 20, "25 to 50": 39, "50 to 75": 24, "75 to 100": 6, "100 to 125": 2, "125 to 150": 2, "150 to 175": 2, "175 to 200": 1, "200 to 225": 0, "over 225": 5}, "percent_of_heat_by_branch": {"1": 29, "2": 30, "3": 21, "4": 2, "5": 3, "6": 2, "7 to 78": 13}, "modes_that_carry_the_most_heat": [{"branch": 2, "at": "q = (1/5, 0, 0)", "equivalent_wavevectors": 2, "frequency_cm-1": 21, "speed_km_per_s": 2.8, "lifetime_ps": 130, "percent_of_heat": 3.9}, {"branch": 2, "at": "q = (0, 0, 1/5)", "equivalent_wavevectors": 2, "frequency_cm-1": 20, "speed_km_per_s": 2.8, "lifetime_ps": 88, "percent_of_heat": 2.8}, {"branch": 3, "at": "q = (1/5, 0, −1/5)", "equivalent_wavevectors": 2, "frequency_cm-1": 43, "speed_km_per_s": 5.0, "lifetime_ps": 26, "percent_of_heat": 2.7}, {"branch": 2, "at": "q = (0, 1/5, 0)", "equivalent_wavevectors": 2, "frequency_cm-1": 19, "speed_km_per_s": 2.6, "lifetime_ps": 93, "percent_of_heat": 2.7}, {"branch": 1, "at": "q = (1/5, 0, 0)", "equivalent_wavevectors": 2, "frequency_cm-1": 20, "speed_km_per_s": 2.7, "lifetime_ps": 92, "percent_of_heat": 2.6}, {"branch": 3, "at": "q = (0, 1/5, 0)", "equivalent_wavevectors": 2, "frequency_cm-1": 37, "speed_km_per_s": 4.8, "lifetime_ps": 25, "percent_of_heat": 2.5}, {"branch": 1, "at": "q = (1/5, 1/5, 0)", "equivalent_wavevectors": 4, "frequency_cm-1": 20, "speed_km_per_s": 2.1, "lifetime_ps": 82, "percent_of_heat": 2.5}, {"branch": 3, "at": "q = (1/5, 0, 0)", "equivalent_wavevectors": 2, "frequency_cm-1": 30, "speed_km_per_s": 4.1, "lifetime_ps": 36, "percent_of_heat": 2.4}], "heat_capacity_weighted_anharmonic_linewidth_percent_of_frequency": 2.5, "cubic_forces_at_classical_thermal_displacements_percent_of_harmonic": 15, "four_phonon_percent_of_heat_carrying_phonons_scattering": 4, "tunnelling_percent_of_conductivity": 10}, "structure": {"cell": {"a": 9.884, "b": 9.082, "c": 9.61, "beta": 112.72}, "sites": [["Sr", "4e", 0, 0.2393, 0.25], ["Sr", "8f", 0.1845, 0.0534, 0.0027], ["Ta", "8f", 0.0668, 0.357, 0.6228], ["O", "8f", 0.0467, 0.4499, 0.4134], ["O", "8f", 0.0552, 0.1774, 0.5208], ["O", "8f", 0.1199, 0.2914, 0.8459], ["O", "8f", 0.2311, 0.0886, 0.297]], "relaxed_in": "r²SCAN", "starting_structure": "a calculated one from the Alexandria database"}, "ground_state": {"method": "r²SCAN", "program": "dft", "energy_above_hull_meV_per_atom": 68, "magnetic_order": "none"}, "notes_on_the_results": {"notes": ["The conductivity would be 4% higher without four-phonon scattering, and unchanged in the relaxation-time approximation.", "Our own correction for the longest sound waves, which phono3py's mesh samples poorly, gives 17% of the conductivity.", "Tunnelling isn't calculated again for the mean values without four-phonon scattering, with one isotope of each element and in grains, but is held at 0.39 W/(m K).", "By the fitted force constants, the lowest optical mode at Γ is 74 cm⁻¹, moving the atoms mostly along b, with 54% of its kinetic energy on Ta, 30% on Sr (27% on Sr2) and 17% on O; and the lowest mode of the waves that double the cell, at q = (1/2, 1/2, 0), is 42 cm⁻¹, with 47% of its kinetic energy on Ta, 35% on Sr (21% on Sr2 and 15% on Sr1) and 17% on O.", "A separate calculation of its harmonic spectrum, by frozen waves, found no imaginary mode at its own wavevectors."]}, "run_times": {"this_property": ["Drawing of randomly displaced supercells: 2 s on 4 vCPUs (AMD EPYC).", "r²SCAN single point, 74 runs: from 9 s (78 atoms, 4 k-points) to 37 s (104 atoms, 4 k-points) on 16 vCPUs, summing to 24 min.", "r²SCAN DFPT permittivity and Born charges with their ground state (26 atoms, 30 k-points, further k-points of its own for the field's response): 19 s on 16 vCPUs (AMD EPYC).", "phono3py and FourPhonon, phonon Boltzmann transport with three-phonon scattering and randomly sampled four-phonon processes, after a fit of force constants to given forces (26 atoms, 250 three-phonon q-points): 10 min on 16 vCPUs (AMD EPYC).", "Together these used 9.0 vCPU-hours."]}}